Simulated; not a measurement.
{"series": "recombinative desorption, as the reaction changes (crystal: Si; face: (001)-2×1; cover of the other sites: H; site: the two atoms of one dimer; site's atoms: Si and Sn)", "what_changes": "the reaction", "about": "These values are gathered from the members' own records, and the series may have further members that aren't given here. A pair of members is compared in the methods that have both. The methods disagree on it if two put it in opposite orders, each by more than any stated margin, and it's otherwise too close to tell if one is within that margin. Signs are counted likewise. A percentage is null where the mean size is within the margin. Agreement between methods doesn't show that they're right.", "quantities": [{"quantity": "the barrier from the lowest earlier minimum on the surface to the saddle, in eV", "methods_and_checks": ["Plane-wave PAW DFT on slabs in the DFT code, with no zero-point terms. A learned potential proposed the structures, r²SCAN+rVV10 converged them, and any other method is a single point on those. This sort of step missed our check against measurements. Against 6 measured barriers to the desorption of H₂ from Si, Ge and diamond, and of HCl and HBr from Ge, with zero-point terms added and the lowest of our mechanisms for each, r²SCAN+rVV10 was off by 0.33 eV on average (15% of their mean size), and too high in 4. On the same structures the error was 0.34 eV (15%) in HSE06-D3(BJ), 0.43 eV (19%) in rev-vdW-DF2, 0.49 eV (21%) in RPBE. Of 8 differences over 0.3 eV between those cases, r²SCAN+rVV10 had the right sign in 8, and was off by 0.63 eV (39%) on average. Most of the references rest on desorption peaks with an assumed prefactor, and are uncertain by about 15%. The largest misses, on diamond, are each for one mechanism. RPBE has no dispersion term, so can put a state that dispersion binds, as it does a large adsorbed molecule, far too high. The methods' agreement is therefore also counted without it. A value “on a cluster” is a hybrid's on the slab, corrected to the named method on a cluster that is cut from it, and so isn't independent of that hybrid's."], "members": [{"member": "Cl* + H* → HCl(g), at the two atoms of one dimer (Si–Cl and Sn–H)", "r²SCAN+rVV10": 2.02, "CCSD(T) on a cluster": 2.15, "HSE06-D3(BJ)": 2.02, "rev-vdW-DF2": 1.76, "RPBE": 1.78, "ωB97M-V on a cluster": 2.2}, {"member": "H* + H* → H₂(g), at the two atoms of one dimer (Si–H and Sn–H)", "note": "Its own record lists a doubt.", "r²SCAN+rVV10": 1.86, "CCSD(T) on a cluster": 2.05, "HSE06-D3(BJ)": 1.88, "rev-vdW-DF2": 1.65, "RPBE": 1.67, "ωB97M-V on a cluster": 2.08}], "agreement": {"margin": 0.03, "all methods but CCSD(T) on a cluster and RPBE and ωB97M-V on a cluster": {"on_each_member's_sign": {"agree": 2, "disagree": 0}, "on_each_pair's_order": {"agree": 1, "disagree": 0}}, "all methods": {"on_each_member's_sign": {"agree": 2, "disagree": 0}, "on_each_pair's_order": {"agree": 1, "disagree": 0}}, "HSE06-D3(BJ) against r²SCAN+rVV10": {"on_each_member's_sign": {"agree": 2, "disagree": 0}, "on_each_pair's_order": {"agree": 1, "disagree": 0}, "mean_difference": 0.01, "mean_absolute_difference_as_percent_of_the_mean_size": 0.5, "mean_absolute_difference_in_changes_between_members_as_percent_of_their_mean_size": 12.5}, "rev-vdW-DF2 against r²SCAN+rVV10": {"on_each_member's_sign": {"agree": 2, "disagree": 0}, "on_each_pair's_order": {"agree": 1, "disagree": 0}, "mean_difference": -0.235, "mean_absolute_difference_as_percent_of_the_mean_size": 12.1, "mean_absolute_difference_in_changes_between_members_as_percent_of_their_mean_size": 31.2}, "CCSD(T) on a cluster against r²SCAN+rVV10": {"on_each_member's_sign": {"agree": 2, "disagree": 0}, "on_each_pair's_order": {"agree": 1, "disagree": 0}, "mean_difference": 0.16, "mean_absolute_difference_as_percent_of_the_mean_size": 8.2, "mean_absolute_difference_in_changes_between_members_as_percent_of_their_mean_size": 37.5}, "RPBE against r²SCAN+rVV10": {"on_each_member's_sign": {"agree": 2, "disagree": 0}, "on_each_pair's_order": {"agree": 1, "disagree": 0}, "mean_difference": -0.215, "mean_absolute_difference_as_percent_of_the_mean_size": 11.1, "mean_absolute_difference_in_changes_between_members_as_percent_of_their_mean_size": 31.2}, "ωB97M-V on a cluster against r²SCAN+rVV10": {"on_each_member's_sign": {"agree": 2, "disagree": 0}, "on_each_pair's_order": {"agree": 1, "disagree": 0}, "mean_difference": 0.2, "mean_absolute_difference_as_percent_of_the_mean_size": 10.3, "mean_absolute_difference_in_changes_between_members_as_percent_of_their_mean_size": 25.0}}}, {"quantity": "the largest rise on the whole way from the reactants to the products, any desorption included, in eV", "methods_and_checks": ["Plane-wave PAW DFT on slabs in the DFT code, with no zero-point terms. A learned potential proposed the structures, r²SCAN+rVV10 converged them, and any other method is a single point on those. This sort of step missed our check against measurements. Against 6 measured barriers to the desorption of H₂ from Si, Ge and diamond, and of HCl and HBr from Ge, with zero-point terms added and the lowest of our mechanisms for each, r²SCAN+rVV10 was off by 0.33 eV on average (15% of their mean size), and too high in 4. On the same structures the error was 0.34 eV (15%) in HSE06-D3(BJ), 0.43 eV (19%) in rev-vdW-DF2, 0.49 eV (21%) in RPBE. Of 8 differences over 0.3 eV between those cases, r²SCAN+rVV10 had the right sign in 8, and was off by 0.63 eV (39%) on average. Most of the references rest on desorption peaks with an assumed prefactor, and are uncertain by about 15%. The largest misses, on diamond, are each for one mechanism. RPBE has no dispersion term, so can put a state that dispersion binds, as it does a large adsorbed molecule, far too high. The methods' agreement is therefore also counted without it. A value “on a cluster” is a hybrid's on the slab, corrected to the named method on a cluster that is cut from it, and so isn't independent of that hybrid's."], "members": [{"member": "Cl* + H* → HCl(g), at the two atoms of one dimer (Si–Cl and Sn–H)", "r²SCAN+rVV10": 2.33, "CCSD(T) on a cluster": 2.27, "HSE06-D3(BJ)": 2.29, "rev-vdW-DF2": 2.01, "RPBE": 1.78, "ωB97M-V on a cluster": 2.42}, {"member": "H* + H* → H₂(g), at the two atoms of one dimer (Si–H and Sn–H)", "note": "Its own record lists a doubt.", "r²SCAN+rVV10": 1.86, "CCSD(T) on a cluster": 2.05, "HSE06-D3(BJ)": 1.88, "rev-vdW-DF2": 1.65, "RPBE": 1.67, "ωB97M-V on a cluster": 2.08}], "agreement": {"margin": 0.03, "all methods but CCSD(T) on a cluster and RPBE and ωB97M-V on a cluster": {"on_each_member's_sign": {"agree": 2, "disagree": 0}, "on_each_pair's_order": {"agree": 1, "disagree": 0}}, "all methods": {"on_each_member's_sign": {"agree": 2, "disagree": 0}, "on_each_pair's_order": {"agree": 1, "disagree": 0}}, "HSE06-D3(BJ) against r²SCAN+rVV10": {"on_each_member's_sign": {"agree": 2, "disagree": 0}, "on_each_pair's_order": {"agree": 1, "disagree": 0}, "mean_difference": -0.01, "mean_absolute_difference_as_percent_of_the_mean_size": 1.4, "mean_absolute_difference_in_changes_between_members_as_percent_of_their_mean_size": 12.8}, "rev-vdW-DF2 against r²SCAN+rVV10": {"on_each_member's_sign": {"agree": 2, "disagree": 0}, "on_each_pair's_order": {"agree": 1, "disagree": 0}, "mean_difference": -0.265, "mean_absolute_difference_as_percent_of_the_mean_size": 12.6, "mean_absolute_difference_in_changes_between_members_as_percent_of_their_mean_size": 23.4}, "CCSD(T) on a cluster against r²SCAN+rVV10": {"on_each_member's_sign": {"agree": 2, "disagree": 0}, "on_each_pair's_order": {"agree": 1, "disagree": 0}, "mean_difference": 0.065, "mean_absolute_difference_as_percent_of_the_mean_size": 6.0, "mean_absolute_difference_in_changes_between_members_as_percent_of_their_mean_size": 53.2}, "RPBE against r²SCAN+rVV10": {"on_each_member's_sign": {"agree": 2, "disagree": 0}, "on_each_pair's_order": {"agree": 1, "disagree": 0}, "mean_difference": -0.37, "mean_absolute_difference_as_percent_of_the_mean_size": 17.7, "mean_absolute_difference_in_changes_between_members_as_percent_of_their_mean_size": 76.6}, "ωB97M-V on a cluster against r²SCAN+rVV10": {"on_each_member's_sign": {"agree": 2, "disagree": 0}, "on_each_pair's_order": {"agree": 1, "disagree": 0}, "mean_difference": 0.155, "mean_absolute_difference_as_percent_of_the_mean_size": 7.4, "mean_absolute_difference_in_changes_between_members_as_percent_of_their_mean_size": 27.7}}}, {"quantity": "the reaction energy, in eV", "methods_and_checks": ["Plane-wave PAW DFT on slabs in the DFT code, with no zero-point terms. A learned potential proposed the structures, r²SCAN+rVV10 converged them, and any other method is a single point on those. This sort of step missed our check against measurements. Against 6 measured barriers to the desorption of H₂ from Si, Ge and diamond, and of HCl and HBr from Ge, with zero-point terms added and the lowest of our mechanisms for each, r²SCAN+rVV10 was off by 0.33 eV on average (15% of their mean size), and too high in 4. On the same structures the error was 0.34 eV (15%) in HSE06-D3(BJ), 0.43 eV (19%) in rev-vdW-DF2, 0.49 eV (21%) in RPBE. Of 8 differences over 0.3 eV between those cases, r²SCAN+rVV10 had the right sign in 8, and was off by 0.63 eV (39%) on average. Most of the references rest on desorption peaks with an assumed prefactor, and are uncertain by about 15%. The largest misses, on diamond, are each for one mechanism. RPBE has no dispersion term, so can put a state that dispersion binds, as it does a large adsorbed molecule, far too high. The methods' agreement is therefore also counted without it. A value “on a cluster” is a hybrid's on the slab, corrected to the named method on a cluster that is cut from it, and so isn't independent of that hybrid's."], "members": [{"member": "Cl* + H* → HCl(g), at the two atoms of one dimer (Si–Cl and Sn–H)", "r²SCAN+rVV10": 2.33, "CCSD(T) on a cluster": 2.27, "HSE06-D3(BJ)": 2.29, "rev-vdW-DF2": 2.01, "RPBE": 1.67, "ωB97M-V on a cluster": 2.42}, {"member": "H* + H* → H₂(g), at the two atoms of one dimer (Si–H and Sn–H)", "note": "Its own record lists a doubt.", "r²SCAN+rVV10": 1.5, "CCSD(T) on a cluster": 1.49, "HSE06-D3(BJ)": 1.48, "rev-vdW-DF2": 1.17, "RPBE": 1.04, "ωB97M-V on a cluster": 1.62}], "agreement": {"margin": 0.03, "all methods but CCSD(T) on a cluster and RPBE and ωB97M-V on a cluster": {"on_each_member's_sign": {"agree": 2, "disagree": 0}, "on_each_pair's_order": {"agree": 1, "disagree": 0}}, "all methods": {"on_each_member's_sign": {"agree": 2, "disagree": 0}, "on_each_pair's_order": {"agree": 1, "disagree": 0}}, "HSE06-D3(BJ) against r²SCAN+rVV10": {"on_each_member's_sign": {"agree": 2, "disagree": 0}, "on_each_pair's_order": {"agree": 1, "disagree": 0}, "mean_difference": -0.03, "mean_absolute_difference_as_percent_of_the_mean_size": 1.6, "mean_absolute_difference_in_changes_between_members_as_percent_of_their_mean_size": 2.4}, "rev-vdW-DF2 against r²SCAN+rVV10": {"on_each_member's_sign": {"agree": 2, "disagree": 0}, "on_each_pair's_order": {"agree": 1, "disagree": 0}, "mean_difference": -0.325, "mean_absolute_difference_as_percent_of_the_mean_size": 17.0, "mean_absolute_difference_in_changes_between_members_as_percent_of_their_mean_size": 1.2}, "CCSD(T) on a cluster against r²SCAN+rVV10": {"on_each_member's_sign": {"agree": 2, "disagree": 0}, "on_each_pair's_order": {"agree": 1, "disagree": 0}, "mean_difference": -0.035, "mean_absolute_difference_as_percent_of_the_mean_size": 1.8, "mean_absolute_difference_in_changes_between_members_as_percent_of_their_mean_size": 6.0}, "RPBE against r²SCAN+rVV10": {"on_each_member's_sign": {"agree": 2, "disagree": 0}, "on_each_pair's_order": {"agree": 1, "disagree": 0}, "mean_difference": -0.56, "mean_absolute_difference_as_percent_of_the_mean_size": 29.2, "mean_absolute_difference_in_changes_between_members_as_percent_of_their_mean_size": 24.1}, "ωB97M-V on a cluster against r²SCAN+rVV10": {"on_each_member's_sign": {"agree": 2, "disagree": 0}, "on_each_pair's_order": {"agree": 1, "disagree": 0}, "mean_difference": 0.105, "mean_absolute_difference_as_percent_of_the_mean_size": 5.5, "mean_absolute_difference_in_changes_between_members_as_percent_of_their_mean_size": 3.6}}}]}